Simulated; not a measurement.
{"material": "amorphous SiO₂/largely crystalline HfO₂ with an oxide layer of 75% Zr and 25% Ce", "family": "dipole layers between amorphous silica and largely crystalline hafnia", "design": {"dopant": "Ce", "codopant": "Zr", "share": 75}, "added_cations_1e14_per_cm2": {"Ce": 1.81, "Zr": 5.44}, "method": "Learned potentials made this structure. NEP89 quenched the two films, and PET-MAD relaxed them, and then, with every mass set to 25 u, melted the middle of the stack at 5000 K, held it at 3200 K for 4.5 ps, cooled it to 1400 K in 9 ps and then to 100 K, and relaxed it. r²SCAN at 500 eV (PAW, Γ point, dipole correction) then relaxed it for up to 12 steps, towards 0.12 eV/Å. Atoms tagged 0 stayed where the potentials put them, and those tagged 2 moved as one body. The undoped stacks' and crystalline oxides' values were calculated beforehand in the DFT code, with the same PAW files. A threshold shift is the vacuum step of a blank, which is the same stack with a layer of HfO₂, less this stack's.", "check_against_measurements": "This method missed its check: for six elements, differences between mean shifts were 0.32 V off, where 0.25 was allowed and predicting no change gives 0.44. That supports a large change's direction, and not its size. The other quantities are unchecked. No measured shift was compared for Ce. No measured shift was compared for Zr.", "limits": "There is no silicon channel, gate metal or fixed charge, and the layer was put at the interface by hand. The potentials have no explicit long-range electrostatics. PET-MAD's energies favour large dipoles more than r²SCAN's do, so it probably exaggerates differences between layers. The slab's free faces can set its gap. The melt's height is fixed by an assumed volume for each oxide, which the added thickness mostly repeats.", "note": "This is one small glass. Its step scatters from glass to glass by 0.6 to 1.2 V, depending on the layer, so only the mean of many is a prediction. A state's shares are as the DFT code divides it among the atoms, and another division would give other shares.", "zero_of_the_shifts": "The blank only adds HfO₂ to HfO₂, which should shift nothing, yet its vacuum step lies 0.26 ± 0.05 V from that of the stack with no layer, for an unknown cause. So the zero of these shifts is unsure by about that much, and those from the blank were mostly more negative than the measured ones.", "threshold_shift_of_all_cells_V": {"mean": -0.289, "standard_error": 0.06, "cells": 124, "mean_from_the_stack_with_no_layer": -0.02}, "r2SCAN": {"vacuum_step_hafnia_less_silica_eV": -0.019, "slab_gap_eV": 0.236, "highest_filled_state_shares": {"Si": 0.0, "O": 0.95, "Hf": 0.05, "Zr": 0.0, "Ce": 0.0}, "lowest_empty_state_shares": {"Si": 0.0, "O": 0.03, "Hf": 0.0, "Zr": 0.0, "Ce": 0.97}, "threshold_shift_V": -2.073, "largest_force_left_eV_per_angstrom": 0.08, "dopants": {"Ce": {"effective_coordination_number": 4.98, "oxygen_bond_angstrom": 2.272, "share_of_its_oxygens_on_Si": 0.45, "share_of_its_oxygens_on_Hf": 0.45}, "Zr": {"effective_coordination_number": 5.7, "oxygen_bond_angstrom": 2.115, "share_of_its_oxygens_on_Si": 0.43, "share_of_its_oxygens_on_Hf": 0.54}}, "Si_O_Si_bridges": 41, "oxygens_on_one_Si": 14, "O_O_bonds": 0}, "structure_from_the_learned_potentials": {"cell_angstrom": [10.5, 10.5, 29.0], "elements": "Si O Si Si Si O O O O Si O O Si O O O O O Si O O Si O O Si Si O Si O Si O O O O Si O O Si O Si O O O Si Si O Si Si Si O Si O O O Si O O O O O O O O Si O O O O O Si O O O Hf Hf Hf Hf Hf Hf O Hf O Hf O O O O O Hf Hf O O O O Hf O O O Hf O O O O O Hf O O O O Hf Hf Hf Hf O O O O O O O O Hf O Hf O O O Hf O O O O Hf O O O O Hf O Hf O O Hf O O Zr O O Zr O O O O O O Ce O O O Zr O Ce O O Zr O Zr Zr", "tags": "111101100011101111100011001001100010010001111001001111000110010000110111121221211111212122211222211112121211212212112211112112211122112222221222111111111111111111111111", "positions_angstrom": [[9.136, 8.751, 11.71], [10.245, 7.657, 12.262], [6.345, 7.918, 11.545], [2.352, 7.424, 9.37], [8.864, 7.868, 6.222], [10.129, 2.22, 11.951], [1.488, 6.503, 10.413], [5.533, 2.681, 6.56], [7.373, 4.471, 5.92], [2.384, 2.802, 8.775], [4.506, 2.316, 12.357], [9.273, 3.917, 10.147], [5.602, 5.079, 11.583], [10.433, 10.126, 8.45], [7.158, 1.312, 12.265], [9.127, 1.386, 9.677], [9.058, 8.379, 10.121], [3.315, 1.749, 9.553], [7.943, 7.549, 9.268], [9.747, 3.645, 5.271], [7.304, 3.575, 8.364], [9.928, 2.061, 5.651], [4.802, 8.325, 12.009], [9.72, 10.112, 12.319], [4.35, 5.27, 8.68], [6.373, 3.944, 7.07], [2.748, 8.723, 10.234], [0.784, 9.171, 7.438], [3.167, 4.187, 8.56], [1.002, 6.625, 11.97], [2.146, 7.314, 12.902], [6.188, 0.344, 5.541], [8.029, 0.079, 7.386], [1.421, 7.861, 8.124], [0.335, 4.212, 13.762], [2.064, 2.247, 7.312], [4.922, 0.519, 7.893], [6.012, 2.262, 11.674], [10.311, 8.581, 6.301], [8.949, 4.845, 6.052], [3.718, 6.763, 8.759], [2.85, 10.081, 12.477], [6.626, 5.27, 15.848], [8.508, 4.548, 8.912], [4.74, 1.026, 9.43], [1.906, 10.106, 6.755], [2.13, 1.106, 6.178], [10.081, 2.536, 10.39], [5.07, 1.144, 6.393], [5.334, 5.141, 7.411], [5.876, 1.978, 15.407], [4.751, 10.295, 10.467], [5.859, 2.002, 10.058], [7.97, 5.957, 9.494], [7.746, 10.481, 5.78], [3.649, 1.097, 5.595], [9.071, 6.394, 5.547], [5.154, 5.048, 10.048], [6.531, 3.809, 11.878], [9.815, 1.931, 7.28], [0.899, 1.515, 5.18], [10.018, 0.418, 14.776], [9.45, 4.824, 7.609], [9.256, 0.728, 8.219], [8.181, 7.773, 7.707], [7.981, 8.925, 5.341], [4.252, 5.198, 12.529], [9.328, 3.56, 13.979], [8.751, 1.072, 5.063], [3.721, 9.415, 11.312], [6.522, 8.038, 9.926], [1.026, 2.811, 9.667], [0.354, 8.769, 18.242], [7.19, 9.132, 23.508], [8.558, 4.722, 15.663], [8.94, 6.548, 22.409], [5.438, 1.297, 22.406], [3.811, 10.336, 19.806], [5.438, 6.546, 22.41], [3.45, 5.503, 15.024], [7.031, 5.464, 19.794], [5.327, 8.986, 19.752], [10.242, 9.936, 16.578], [2.992, 3.226, 16.548], [1.937, 10.427, 23.877], [9.268, 1.231, 20.315], [0.193, 5.14, 21.929], [8.748, 3.431, 16.991], [0.189, 9.135, 23.508], [1.938, 6.547, 22.413], [0.185, 10.389, 21.924], [1.876, 0.586, 19.986], [8.443, 9.04, 17.09], [3.687, 10.384, 21.922], [0.189, 3.883, 23.51], [7.19, 2.41, 22.118], [1.936, 2.733, 23.934], [8.776, 6.542, 16.52], [1.681, 4.871, 19.333], [4.861, 0.724, 15.305], [8.903, 6.223, 20.132], [8.94, 7.984, 23.935], [7.588, 3.476, 19.558], [5.438, 10.425, 23.879], [7.018, 9.536, 18.762], [0.19, 7.665, 22.118], [1.905, 0.229, 16.432], [1.613, 3.232, 13.817], [8.937, 10.426, 23.883], [4.024, 7.14, 19.02], [8.94, 1.297, 22.408], [3.689, 9.133, 23.507], [9.31, 7.363, 18.459], [1.938, 7.987, 23.937], [7.375, 1.823, 14.873], [3.117, 8.418, 15.196], [7.191, 10.383, 21.923], [3.688, 7.659, 22.121], [8.781, 9.02, 19.731], [5.816, 9.225, 17.092], [5.499, 4.471, 18.604], [5.911, 2.448, 18.878], [0.188, 2.417, 22.115], [2.152, 2.078, 17.878], [0.416, 8.388, 15.371], [7.19, 7.66, 22.119], [8.936, 5.175, 23.88], [9.138, 2.451, 18.676], [4.947, 6.706, 17.207], [2.907, 5.646, 17.864], [5.439, 2.733, 23.932], [3.685, 5.132, 21.927], [10.471, 10.21, 19.82], [5.218, 1.251, 20.304], [7.186, 5.134, 21.924], [3.688, 2.41, 22.119], [5.437, 5.174, 23.882], [3.687, 3.882, 23.51], [8.94, 2.734, 23.936], [1.936, 1.299, 22.405], [5.371, 6.413, 20.343], [5.439, 7.984, 23.933], [7.189, 3.881, 23.508], [1.938, 5.176, 23.889], [5.131, 3.334, 14.776], [4.071, 7.114, 13.957], [5.793, 2.642, 16.905], [7.331, 1.026, 18.456], [4.664, 4.596, 16.694], [2.322, 6.589, 20.188], [0.224, 5.211, 15.079], [5.813, 7.655, 14.596], [7.2, 7.172, 18.506], [0.471, 3.288, 18.674], [3.954, 0.963, 18.088], [1.472, 6.623, 16.321], [0.388, 6.011, 18.076], [2.918, 3.322, 19.264], [3.223, 8.875, 18.346], [8.833, 1.476, 13.383], [0.551, 5.154, 12.444], [1.166, 9.538, 13.7], [7.6, 8.634, 12.267], [10.327, 0.861, 18.016], [6.722, 7.412, 16.393], [6.451, 6.377, 11.995], [3.847, 9.945, 16.5], [3.576, 3.574, 13.624]]}, "structure_after_r2SCAN": {"cell_angstrom": [10.5, 10.5, 29.0], "elements": "Si O Si Si Si O O O O Si O O Si O O O O O Si O O Si O O Si Si O Si O Si O O O O Si O O Si O Si O O O Si Si O Si Si Si O Si O O O Si O O O O O O O O Si O O O O O Si O O O Hf Hf Hf Hf Hf Hf O Hf O Hf O O O O O Hf Hf O O O O Hf O O O Hf O O O O O Hf O O O O Hf Hf Hf Hf O O O O O O O O Hf O Hf O O O Hf O O O O Hf O O O O Hf O Hf O O Hf O O Zr O O Zr O O O O O O Ce O O O Zr O Ce O O Zr O Zr Zr", "tags": "111101100011101111100011001001100010010001111001001111000110010000110111121221211111212122211222211112121211212212112211112112211122112222221222111111111111111111111111", "positions_angstrom": [[9.294, 8.545, 11.701], [10.394, 7.442, 12.26], [6.464, 7.803, 11.549], [2.337, 7.371, 9.373], [8.864, 7.868, 6.222], [10.25, 2.065, 11.9], [1.519, 6.347, 10.359], [5.533, 2.681, 6.56], [7.373, 4.471, 5.92], [2.384, 2.802, 8.775], [4.766, 2.086, 12.32], [9.305, 3.88, 10.15], [5.728, 4.906, 11.51], [10.433, 10.126, 8.45], [7.424, 1.183, 12.177], [9.11, 1.376, 9.668], [9.196, 8.232, 10.108], [3.378, 1.796, 9.561], [8.01, 7.498, 9.263], [9.747, 3.645, 5.271], [7.304, 3.575, 8.364], [9.928, 2.061, 5.651], [4.934, 8.225, 12.02], [9.914, 9.894, 12.287], [4.35, 5.27, 8.68], [6.373, 3.944, 7.07], [2.728, 8.592, 10.356], [0.784, 9.171, 7.438], [3.167, 4.187, 8.56], [1.133, 6.381, 11.95], [2.316, 7.021, 12.867], [6.188, 0.344, 5.541], [8.029, 0.079, 7.386], [1.421, 7.861, 8.124], [0.577, 3.926, 13.724], [2.064, 2.247, 7.312], [4.922, 0.519, 7.893], [6.244, 2.097, 11.6], [10.311, 8.581, 6.301], [8.949, 4.845, 6.052], [3.718, 6.763, 8.759], [3.007, 9.918, 12.583], [6.932, 4.825, 15.83], [8.529, 4.508, 8.916], [4.755, 0.978, 9.437], [1.906, 10.106, 6.755], [2.13, 1.106, 6.178], [10.106, 2.487, 10.378], [5.07, 1.144, 6.393], [5.334, 5.141, 7.411], [6.142, 1.534, 15.366], [4.706, 10.199, 10.415], [6.001, 1.815, 10.005], [7.98, 5.912, 9.49], [7.746, 10.481, 5.78], [3.649, 1.097, 5.595], [9.071, 6.394, 5.547], [5.179, 4.986, 10.017], [6.716, 3.67, 11.719], [9.815, 1.931, 7.28], [0.899, 1.515, 5.18], [10.335, 0.017, 14.748], [9.45, 4.824, 7.609], [9.256, 0.728, 8.219], [8.181, 7.773, 7.707], [7.981, 8.925, 5.341], [4.441, 4.913, 12.532], [9.599, 3.225, 14.002], [8.751, 1.072, 5.063], [3.802, 9.283, 11.348], [6.62, 8.025, 9.945], [1.035, 2.783, 9.649], [0.726, 8.3, 18.15], [7.628, 8.634, 23.464], [8.864, 4.319, 15.686], [9.378, 6.05, 22.365], [5.876, 0.798, 22.362], [4.196, 9.872, 19.777], [5.876, 6.048, 22.366], [3.722, 5.13, 15.008], [7.438, 4.976, 19.771], [5.673, 8.477, 19.716], [10.546, 9.507, 16.576], [3.297, 2.785, 16.538], [2.375, 9.929, 23.833], [9.682, 0.753, 20.273], [0.631, 4.642, 21.886], [9.081, 2.995, 16.976], [0.627, 8.637, 23.465], [2.376, 6.048, 22.369], [0.624, 9.891, 21.881], [2.271, 0.125, 19.926], [8.777, 8.622, 17.084], [4.125, 9.886, 21.878], [0.627, 3.385, 23.467], [7.628, 1.912, 22.075], [2.374, 2.235, 23.89], [9.08, 6.128, 16.517], [2.033, 4.394, 19.332], [5.163, 0.259, 15.264], [9.318, 5.732, 20.056], [9.378, 7.486, 23.892], [7.961, 2.993, 19.526], [5.876, 9.927, 23.835], [7.387, 9.076, 18.776], [0.628, 7.167, 22.074], [2.243, -0.234, 16.375], [1.852, 2.947, 13.692], [9.375, 9.928, 23.839], [4.417, 6.69, 19.046], [9.378, 0.799, 22.364], [4.127, 8.635, 23.463], [9.665, 6.91, 18.42], [2.377, 7.488, 23.893], [7.643, 1.367, 14.821], [3.383, 7.948, 15.213], [7.629, 9.885, 21.879], [4.126, 7.161, 22.077], [9.183, 8.567, 19.682], [6.161, 8.777, 17.091], [5.864, 3.983, 18.583], [6.292, 1.963, 18.828], [0.626, 1.919, 22.072], [2.479, 1.61, 17.876], [0.71, 7.977, 15.338], [7.628, 7.161, 22.076], [9.374, 4.677, 23.836], [9.5, 1.985, 18.651], [5.278, 6.24, 17.222], [3.253, 5.171, 17.843], [5.877, 2.235, 23.889], [4.123, 4.634, 21.883], [10.873, 9.747, 19.799], [5.656, 0.724, 20.24], [7.624, 4.635, 21.881], [4.126, 1.912, 22.075], [5.875, 4.676, 23.839], [4.126, 3.383, 23.466], [9.378, 2.236, 23.892], [2.374, 0.8, 22.361], [5.795, 5.926, 20.302], [5.877, 7.486, 23.889], [7.627, 3.383, 23.464], [2.377, 4.678, 23.846], [5.398, 2.899, 14.761], [4.347, 6.748, 13.908], [6.118, 2.174, 16.867], [7.735, 0.566, 18.398], [4.989, 4.135, 16.718], [2.712, 6.117, 20.157], [0.552, 4.884, 15.065], [6.069, 7.218, 14.586], [7.561, 6.745, 18.494], [0.813, 2.853, 18.658], [4.302, 0.502, 18.055], [1.89, 6.213, 16.341], [0.77, 5.568, 18.011], [3.26, 2.85, 19.252], [3.582, 8.402, 18.314], [9.076, 1.172, 13.347], [0.669, 4.912, 12.414], [1.341, 9.167, 13.706], [7.764, 8.436, 12.282], [10.739, 0.431, 17.983], [7.023, 6.971, 16.406], [6.514, 6.243, 11.937], [4.168, 9.487, 16.496], [3.824, 3.261, 13.646]]}, "run_times": ["melt and quench of 2 cells with the learned potential PET-MAD, 64 runs (168 atoms): 2,177 to 7,781 s each on 4 vCPUs (AMD EPYC, Intel Xeon).", "r²SCAN relaxation, 128 runs (168 atoms): 385 to 3,536 s each on 16 vCPUs (AMD EPYC, Intel Xeon).", "HSE06 single point, 4 runs (168 atoms): 550 to 2,776 s each on 16 vCPUs (AMD EPYC, Intel Xeon)."]}